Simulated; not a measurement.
{"formula": "SrMgGe", "space_group": "P4/nmm", "property": "lattice thermal conductivity", "of": {"temperature_K": 600}, "method": {"name": "the phonons' Boltzmann equation with three-phonon, four-phonon and isotope scattering but none by electrons, and wave-like tunnelling between branches, on forces from r²SCAN", "program": "The DFT code, phono3py 4.13 and FourPhonon 1.3, with our own scripts for the force constants", "known_error": "In our test of r²SCAN near 300 K on 44 crystals that are bonded in three dimensions, it lay typically 13% above single crystals' measured values and 50% above polycrystals', and one in ten was off by a factor of 2. None of those was a metal or a magnet, or held hydrogen."}, "notes": ["The crystal is taken as perfectly ordered, and any mixing of its elements on one kind of site, as in a solid solution, would usually lower the conductivity, and greatly if their masses differ widely.", "The conductivity is a mean over directions, for the perfect lattice as it is at 0 K, whether or not that survives to this temperature.", "The force constants were fitted to the forces in 108 randomly displaced supercells, without the long-range forces of Born charges, which need a gap.", "In r²SCAN the crystal has no gap, or one of under 0.1 eV. Heat that electrons carry, which is most of a good metal's, is left out, and so is their scattering of phonons. In our test, InAs, InSb and black phosphorus, whose calculated gaps are under 0.1 eV, came within 13% of their measured conductivities. Cu, TiC and θ-TaN came within 15% of the lattice's part in published calculations that have that scattering, but W was 4 times as high. Al was about 2 to 3.5 times as high as published even without it. TiN, HfN, TaC and NbC, which were checked for their high values, were 4 to 9 times as high as published lattice parts.", "The strongest bonds set the cubic forces' share, which says little of a loosely held atom.", "The carriers' medians are weighted by the heat that each mode carries, and that of the free path needn't be the product of the other two. These medians follow whichever modes still carry the heat, so more scattering can raise them.", "Branches are counted from the lowest at each wavevector.", "The phonons' mesh has 2,025 wavevectors, and a listed mode's share of the heat is that of all its equivalent wavevectors together. The modes nearest Γ also stand for the longer waves that the mesh misses, so their shares, and those of the lowest frequencies, depend on the mesh. The four-phonon rates are sampled at random, so the lifetime and share of a mode that is scattered mostly that way can be far off.", "Tunnelling between branches is in the conductivity, and is left out of the shares of the heat and of the medians.", "The heat capacity and the diffusivity too are the vibrations' alone.", "The supercells' electrons are smeared by 0.2 eV, which weakens any anomaly that comes from the Fermi surface.", "Wavevectors q are in the reciprocal axes of the conventional cell."], "caution": "The crystal's structure or ground state is in some doubt; see the notes after the results.", "values": {"conductivity_W_per_m_K": 2.2, "conductivity_by_axis_W_per_m_K": {"a": 2.4, "b": 2.4, "c": 1.9}, "isotopically_pure_conductivity_W_per_m_K": 2.2, "conductivity_in_100_nm_grains_W_per_m_K": 1.9, "conductivity_by_axis_within_one_100_nm_grain_W_per_m_K": {"a": 2.0, "b": 2.0, "c": 1.6}, "frequency_below_which_heat_is_carried_in_100_nm_grains_cm-1": {"50%": 78, "90%": 147}, "percent_of_heat_by_the_lowest_three_branches_in_100_nm_grains": 59, "lattice_thermal_diffusivity_mm2_per_s": 1.4, "isochoric_heat_capacity_MJ_per_m3_K": 1.56, "heat_carriers": {"median_free_path_nm": 9.1, "median_speed_km_per_s": 2.3, "median_lifetime_ps": 4.0, "percent_of_heat_capacity_that_carries_half_the_heat": 3.1}, "frequency_below_which_heat_is_carried_cm-1": {"50%": 73, "90%": 133}, "percent_of_heat_by_frequency_cm-1": {"0 to 25": 13, "25 to 50": 17, "50 to 75": 23, "75 to 100": 22, "100 to 125": 13, "125 to 150": 4, "150 to 175": 0, "175 to 200": 1, "200 to 225": 3, "over 225": 4}, "percent_of_heat_by_branch": {"1": 18, "2": 20, "3": 25, "4": 5, "5": 8, "6": 6, "7 to 18": 17}, "modes_that_carry_the_most_heat": [{"branch": 3, "at": "q = (1/15, 0, 0)", "equivalent_wavevectors": 4, "frequency_cm-1": 24, "speed_km_per_s": 4.8, "lifetime_ps": 29, "percent_of_heat": 3.0}, {"branch": 3, "at": "q = (1/15, 0, 1/9)", "equivalent_wavevectors": 8, "frequency_cm-1": 33, "speed_km_per_s": 4.7, "lifetime_ps": 14, "percent_of_heat": 2.4}, {"branch": 1, "at": "q = (1/15, 0, 0)", "equivalent_wavevectors": 4, "frequency_cm-1": 14, "speed_km_per_s": 3.0, "lifetime_ps": 37, "percent_of_heat": 1.5}, {"branch": 1, "at": "q = (1/15, 0, 1/9)", "equivalent_wavevectors": 8, "frequency_cm-1": 17, "speed_km_per_s": 2.5, "lifetime_ps": 30, "percent_of_heat": 1.5}, {"branch": 3, "at": "q = (0, 0, 1/9)", "equivalent_wavevectors": 2, "frequency_cm-1": 20, "speed_km_per_s": 4.2, "lifetime_ps": 29, "percent_of_heat": 1.1}, {"branch": 2, "at": "q = (1/15, 1/15, 1/9)", "equivalent_wavevectors": 8, "frequency_cm-1": 26, "speed_km_per_s": 3.0, "lifetime_ps": 17, "percent_of_heat": 1.1}, {"branch": 3, "at": "q = (2/15, 1/15, 1/9)", "equivalent_wavevectors": 16, "frequency_cm-1": 56, "speed_km_per_s": 4.3, "lifetime_ps": 4.7, "percent_of_heat": 1.1}, {"branch": 3, "at": "q = (2/15, 1/15, 2/9)", "equivalent_wavevectors": 16, "frequency_cm-1": 66, "speed_km_per_s": 4.0, "lifetime_ps": 5.4, "percent_of_heat": 1.0}], "heat_capacity_weighted_anharmonic_linewidth_percent_of_frequency": 2.9, "cubic_forces_at_classical_thermal_displacements_percent_of_harmonic": 24, "four_phonon_percent_of_heat_carrying_phonons_scattering": 16, "tunnelling_percent_of_conductivity": 5}, "structure": {"origin_choice": 2, "cell": {"a": 4.555, "c": 7.567}, "sites": [["Sr", "2c", 0.25, 0.25, 0.3406], ["Mg", "2a", 0.75, 0.25, 0], ["Ge", "2c", 0.25, 0.25, 0.7806]], "relaxed_in": "r²SCAN", "starting_structure": "a calculated one from the Open Quantum Materials Database"}, "ground_state": {"method": "r²SCAN", "program": "dft", "energy_above_hull_meV_per_atom": 0, "magnetic_order": "none"}, "notes_on_the_results": {"notes": ["The conductivity would be 21% higher without four-phonon scattering, and 2% lower in the relaxation-time approximation.", "Our own correction for the longest sound waves, which phono3py's mesh samples poorly, gives 7% of the conductivity.", "The grains' walls are taken to scatter every phonon. The conductivity in grains includes 0.12 W/(m K) of tunnelling, which was calculated again with the walls' scattering added to the modes' widths. The values by axis within one grain include tunnelling.", "Tunnelling isn't calculated again for the mean values without four-phonon scattering and with one isotope of each element, but is held at 0.12 W/(m K).", "By the fitted force constants, the lowest optical mode at Γ is 95 cm⁻¹, moving the atoms mostly perpendicular to c, with 79% of its kinetic energy on Sr and 21% on Ge; and the lowest mode of the waves that double the cell, at Z, is 50 cm⁻¹, moving the atoms mostly perpendicular to c, with 53% of its kinetic energy on Ge, 29% on Sr and 17% on Mg. A mode can be low because its atoms are heavy, so these shares needn't show which atom is held most loosely.", "A separate calculation of its harmonic spectrum, by frozen waves, found no imaginary mode at its own wavevectors.", "The remaining notes are on the crystal's structure and ground state.", "The ground state's bands, in r²SCAN, touch or overlap only slightly, and that functional can close a real gap."]}, "run_times": {"this_property": ["Drawing of randomly displaced supercells: 1 s on 4 vCPUs (AMD EPYC).", "r²SCAN single point, 112 runs: from 7 s (18 atoms, 36 k-points) to 43 s (30 atoms, 4×4×4 k-mesh) on 16 vCPUs (AMD EPYC), summing to 32 min.", "phono3py and FourPhonon, phonon Boltzmann transport with three-phonon scattering and randomly sampled four-phonon processes, after a fit of force constants to given forces (6 atoms, 2,025 three-phonon q-points): 4.5 min on 16 vCPUs (AMD EPYC).", "Together these used 9.6 vCPU-hours."]}}